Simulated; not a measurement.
{"formula": "TaFeOsGa", "space_group": "F-43m", "property": "spin–orbit splittings at the band edges", "method": {"name": "r²SCAN with spin–orbit coupling", "program": "dft", "known_error": "In our tests on 11 semiconductors with no atom heavier than tellurium, r²SCAN's split-off energies were typically 5% under the measured ones (in Carrier and Wei, arXiv:cond-mat/0403409), while its gaps are usually too narrow, and its spin splittings have had only one test against measurement (Sakano et al., arXiv:1205.3005)."}, "notes": ["The bands, and so the gap, were made self-consistent with spin–orbit coupling, with no atom moved.", "Coordinates of k are in the reciprocal axes of the conventional cell.", "The remaining notes are on the crystal's structure and ground state.", "r²SCAN puts the magnetic metals Cr, Fe and Co too low in energy beside many of their compounds, so one that has been made can seem unstable, most of all where that element is among its competing phases.", "In an intermetallic compound, boride, carbide or silicide of a transition metal, the gap in r²SCAN can be too wide as well as too narrow."], "caution": "Some of these results are doubtful; see the notes after them.", "values": {"r²SCAN_gap_without_the_coupling_eV": 0.42, "r²SCAN_gap_with_the_coupling_eV": 0.37, "valence_top_at": "near k = (0.03, 0.03, 0)", "conduction_bottom_at": "X", "valence_split_off_energy_eV": 0.015, "valence_spin_splitting_meV": 10, "conduction_split_off_energy_eV": 0.13, "conduction_spin_splitting_meV": 0, "conduction_spin_splitting_coefficient_α_eV_Å": 0.05}, "structure": {"cell": {"a": 6.062}, "sites": [["Ta", "4a", 0, 0, 0], ["Fe", "4c", 0.25, 0.25, 0.25], ["Os", "4d", 0.75, 0.75, 0.75], ["Ga", "4b", 0.5, 0.5, 0.5]], "relaxed_in": "r²SCAN", "starting_structure": "a calculated one from the Open Quantum Materials Database"}, "ground_state": {"method": "r²SCAN", "program": "dft", "energy_above_hull_meV_per_atom": 43, "magnetic_order": "none"}, "notes_on_the_results": {"notes": ["In so narrow a gap the coupling may have inverted the bands, which this calculation doesn't check.", "r²SCAN's gap with the coupling, 0.37 eV, is well under HSE06's with spin–orbit coupling, 1.10, which can make the spin splittings many times too large.", "Without the coupling, the valence edge at Γ is a threefold level. With it, the edge there is fourfold, counting spins, and a twofold level lies 15 meV lower, which is the split-off energy.", "Without the coupling, the conduction edge at X has three levels within 77 meV. With it, the second pair of levels there lies 134 meV higher than the first, and the third 155 meV higher. That fits one threefold level which the crystal field has split, with a split-off energy of 133 meV, though the levels' orbitals weren't examined.", "Spins at the valence edge: the band's two branches lie 10 meV apart. The edge lies 0.041 Å⁻¹ from Γ, where time reversal makes them meet, and 11 meV higher than the band there. That is more than the splitting, so the edge has been moved by something else, and no linear coefficient describes it.", "Spins at the conduction edge: the band's two branches lie within 1 meV of each other. Near X they part by 2αk, with a linear coefficient α of 0.05 eV Å across [1 0 0] and next to nothing along it. The spins turn the opposite way to k as k goes round the point, in Dresselhaus's pattern. Their component along any one axis makes up at most 50% of their squared length, with each direction of k weighted by its splitting squared. The points that are equivalent to it, or nearly, have other axes, and over them all the share is 33%. Rashba's pattern makes up 0% of the spins' squared length, with the same weights."]}, "run_times": {"this_property": ["r²SCAN+SOC single point with band energies (4 atoms, 7×7×7 k-mesh, with a search for the band edges over many further k-points): 21 s on 4 vCPUs (Intel Xeon)."]}}